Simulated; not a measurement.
{"fragment": "RhCl(PF3)", "formula": "RhPClF3", "face": "Rh(111)", "about": "Part of a network of reactions for the thermal atomic layer deposition of Rh on itself. The slab was cut from the crystal at rev-vdW-DF2's lattice (a = 3.811 Å), and is 6.6 Å thick, with its lowest 50% of atoms held. In rev-vdW-DF2's tests of this slab with Cl, CO and an adatom, a finer k-mesh than the energies' moved an energy of adsorption by up to 0.01 eV (0.6%), a wider cell (where the site was the same) by 0.04 eV (2.1%), and more held layers by 0.06 eV (3.0%), where the percentages are of those energies' mean size. The clean slab has no moment in rev-vdW-DF2, but r²SCAN+rVV10 has a magnetic state that is 3 meV an atom lower, which isn't used.", "method": "Plane-wave PAW DFT. rev-vdW-DF2 made the structures and vibrations, from starts that learned potentials proposed, and r²SCAN+rVV10, optB88-vdW and RPBE are single points on those structures. optB88-vdW is close kin to rev-vdW-DF2, so their agreement shows little, and RPBE has no dispersion, so it binds large fragments too weakly. A star marks what is adsorbed. Each fragment is alone in its cell on a clean face, where a film that grows is crowded and rough. Energies are electronic, with no zero-point energy unless they say so. The slab is Rh64, with its lowest 32 atoms held, in a cell of 1.01 nm² by 25 Å, with a dipole correction. Its k-mesh is 2×2 shifted for structures and 3×3 shifted for energies, which are extrapolated from a Gaussian smearing of 0.2 eV. Each energy had a search for lower electronic states. rev-vdW-DF2's also tested for a magnet, and the other methods have spin only where it found one. Free molecules and solids were relaxed in rev-vdW-DF2 too, in cells and meshes of their own, and each method has one cutoff for them and the slab. Atoms count as bonded within 1.22 times the sum of their covalent radii plus 0.1 Å, and hollows of different stacking aren't told apart. Wavenumbers are with the slab held still, so by the reduced mass the stretch of a bond to one of its atoms is too low, by up to about half where that atom is much the lighter.", "search": "The learned potential PET-MAD relaxed 112 starts, which were made by docking it at random sites. It then tried 96 changes to the lowest. Another learned potential relaxed 144 more starts. DFT relaxed 5 of the proposed structures.", "known_errors": ["Against 9 binding energies of H, O and small molecules on Ru, Rh and Ir, derived from measurements, the mean absolute error was 0.33 eV (29% of the mean size) in rev-vdW-DF2, 0.49 (43%) in r²SCAN+rVV10, 0.33 (29%) in optB88-vdW and 0.29 (25%) in RPBE. In rev-vdW-DF2, all of them were too strong. RPBE's error is mostly that of NH₃ and two alkanes, which it binds too weakly or not at all. In rev-vdW-DF2, 7 differences between them of over 0.2 eV (0.61 on average) were 25% off, and 100% had the right sign. So rev-vdW-DF2 missed our pass mark (0.2 eV and 25%, with differences under 50% off and 85% right in sign). Trends between faces are barely tested. No measured case had a halogen, a precursor or a large ligand, or was on Mo or a compound.", "In all 26 whole reactions that were checked against tabulated enthalpies (of metal halides, carbonyls and RuO₄), all four methods put the way from the gaseous precursor to the film too far uphill, by a mean 1.6 to 1.9 eV a molecule (47% to 57% of the mean size). Their spread doesn't show this error, and how it's shared among the steps is unknown.", "A random 75 early fragments were searched again, about three times as hard and from another seed. In rev-vdW-DF2 that found a state over 0.1 eV lower (3% of a mean formation energy) in 6 of them, by at most 0.8 eV. The larger ones among them had had about 50 to 65 starts on PET-MAD, where later ones have 112."], "first_starts_that_became_something_else_on_PET-MAD": {"Rh(PF2)ClF*": 11, "Rh(PF2)Cl* + F*": 10, "Rh(PF3)* + Cl*": 3, "RhCl* + PF3*": 2, "others": 1}, "formation_energy_eV": {"reaction": "Rh(solid) + HCl(g) + 3 HF(g) + PH3(g) → RhCl(PF3)* + 3.5 H2(g)", "rev-vdW-DF2": -3.21, "r²SCAN+rVV10": -3.85, "optB88-vdW": -3.43, "RPBE": -1.84, "range": "2.01 eV, 65% of their mean size (0.64 eV without RPBE)", "signs": "agree"}, "in_rev-vdW-DF2": {"bonded": "Rh to 3 Rh; Cl to 1 Rh; P to 1 Rh", "bonds_to_the_slab_Å": {"Rh1–Rh(s)": [2.47, 2.47, 2.71], "Cl2–Rh(s)": [2.42], "P4–Rh(s)": [2.22]}, "own_bonds_Å": {"Rh1–Cl2": 2.32, "Rh1–P4": 2.38, "F3–P4": 1.6, "P4–F5": 1.6, "P4–F6": 1.62}, "bader_charge_e": -0.26, "bader_charges_e": {"Rh1": 0.2, "Cl2": -0.4, "F3": -0.79, "P4": 2.31, "F5": -0.79, "F6": -0.8}, "work_function_eV": {"clean": 5.43, "with_it": 5.62}, "d_band_centre_of_the_bonded_atoms_when_clean_eV": -1.77, "largest_move_of_a_slab_atom_Å": 0.26, "wavenumbers_cm-1": "24 43 66 69 118 129 152 179 201 203 218 286 304 376 489 700 768 788", "poses_and_their_eV_above_it_on_the_structures_mesh": [["Rh to 3 Rh; Cl to 1 Rh; P to 1 Rh", 0.0], ["Rh to 3 Rh; Cl to 1 Rh; P to 1 Rh", 0.07], ["Rh to 3 Rh; Cl to 1 Rh", 0.33], ["Rh to 3 Rh; Cl to 2 Rh", 0.35]], "structure_Å": "Rh1 0.00 0.00 1.99; Cl2 -1.97 1.13 2.48; F3 1.27 -2.12 3.46; P4 2.04 -1.14 2.47; F5 2.45 0.05 3.45; F6 3.45 -1.90 2.70; Rh(s) -0.93 -1.11 -0.01; Rh(s) 1.81 -1.05 0.26; Rh(s) 0.50 1.36 -0.01; Rh(s) -2.26 1.30 0.09"}, "run_times": ["a search for a fragment's poses with the learned potential PET-MAD (70 atoms): 612 s on 16 vCPUs (AMD EPYC).", "relaxations with a learned potential, and not DFT (70 atoms): 25 s on one shared H100.", "rev-vdW-DF2 relaxation of a slab, 6 runs (64 to 70 atoms): 27 to 292 s each on 16 vCPUs (AMD EPYC).", "rev-vdW-DF2 single point on a slab, with a search for lower electronic states, 3 runs (64 to 70 atoms): 18 to 408 s each on 16 vCPUs (AMD EPYC).", "r²SCAN+rVV10 single point on a slab, with a search for lower electronic states, 2 runs (64 to 70 atoms): 101 to 195 s each on 16 vCPUs (AMD EPYC).", "optB88-vdW single point on a slab, with a search for lower electronic states, 2 runs (64 to 70 atoms): 40 to 64 s each on 16 vCPUs (AMD EPYC).", "RPBE single point on a slab, with a search for lower electronic states, 2 runs (64 to 70 atoms): 29 to 72 s each on 16 vCPUs (AMD EPYC).", "rev-vdW-DF2 force constants of an adsorbate by finite differences in the DFT code (70 atoms): 705 s on 16 vCPUs (AMD EPYC)."]}